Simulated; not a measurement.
{"formula": "La2Ni4PtGe3", "space_group": "P-4m2", "property": "relaxed structure and formation energy", "method": {"name": "r²SCAN", "program": "dft", "known_error": "On alloys and other crystals with few anions or none in our tests, it missed measured formation enthalpies by 0.05 eV per atom and volumes by 1.5% on average. Its competing phases and elements may have used any of our builds. Put on one zero, their energies agreed within 0.13 meV per atom in nine of ten, but about one magnetic run in fifty ended in another state."}, "notes": ["A learned potential took the relaxation's first steps, and DFT finished it. No distortion of lower symmetry was looked for, except any that an order of spins or orbitals brings, so the crystal may be unstable against one.", "The values with spin–orbit coupling rest on a further run, with no atom moved. All the others leave it out.", "The hull is built from a list of measured and predicted phases of these elements, in the same method. Most of those were relaxed by a learned potential and then loosely by DFT, which in a few left the potential's cell as it was.", "In our tests the cohesive energies of 22 transition metals missed by 0.4 eV per atom on average, and a compound carries its elements' errors in proportion.", "The states at the Fermi level are averaged over about 0.1 eV.", "A label such as Ni1 counts that element's sites, in the structure's order.", "The formation energy is relative to double hcp La, ferromagnetic fcc Ni, fcc Pt and diamond Ge.", "Our list of phases has no other structure of this formula, so none was compared."], "values": {"formation_energy_eV_per_atom": -0.659, "energy_above_hull_meV_per_atom": 60, "cohesive_energy_eV_per_atom": 5.04, "band_gap_eV": 0.0, "states_at_fermi_level_per_eV_per_atom": 0.71, "unenhanced_sommerfeld_coefficient_mJ_per_K2_per_mol_of_atoms": 1.67, "density_g_per_cm3": 8.94, "volume_Å3_per_atom": 17.19, "magnetic_order": "none", "formation_energy_with_spin_orbit_eV_per_atom": -0.656, "band_gap_with_spin_orbit_eV": 0.0, "states_at_fermi_level_with_spin_orbit_per_eV_per_atom": 0.71, "dimensions_of_bonding": 3, "is_polar": false, "nearest_neighbours_Å": {"Ni–Ge": 2.38, "Ni–Pt": 2.49, "La–Ni": 3.15}, "neighbours": {"La": "8 Ni (4 at 3.15 and 4 at 3.24 Å), 2 Pt at 3.21 Å and 6 Ge (2 at 3.21 and 4 at 3.23 Å) [1 more Ge at 3.64 Å]", "Ni1 and Ni2": "4 Ge at 2.40 Å, 4 Ni at 2.96 Å and 4 La at 3.24 Å", "Ni3": "3 Ge (1 at 2.38 and 2 at 2.49 Å), 2 Pt at 2.49 Å and 4 La at 3.15 Å", "Pt": "4 Ni at 2.49 Å, 4 Ge at 2.96 Å and 4 La at 3.21 Å [distorted cuboctahedron]", "Ge1": "4 Ni at 2.49 Å, 4 Pt at 2.96 Å and 4 La at 3.21 Å [distorted cuboctahedron]", "Ge2": "5 Ni (1 at 2.38 and 4 at 2.40 Å) and 4 La at 3.23 Å [1 more La at 3.64 Å]"}, "shortest_distances_of_other_pairs_Å": {"Ge–Ge": 3.77}, "lowest_mixture_of_other_formulas": [{"formula": "LaNi5Ge3", "space_group": "Cmcm", "share_of_atoms": 0.36, "formation_energy_eV_per_atom": -0.518, "structure_is_from": "Alexandria"}, {"formula": "LaPtGe", "space_group": "I4_1md", "share_of_atoms": 0.3, "formation_energy_eV_per_atom": -1.206, "structure_is_from": "the Materials Project"}, {"formula": "LaNi4Ge", "space_group": "Cmmm", "share_of_atoms": 0.24, "formation_energy_eV_per_atom": -0.419, "structure_is_by_analogy": true}, {"formula": "LaNi2Ge2", "space_group": "I4/mmm", "share_of_atoms": 0.1, "formation_energy_eV_per_atom": -0.701, "structure_is_from": "the Materials Project"}], "energy_above_that_mixture_meV_per_atom": 60}, "structure": {"cell": {"a": 4.187, "c": 9.803}, "sites": [["La", "2g", 0, 0.5, 0.2517], ["Ni", "1a", 0, 0, 0], ["Ni", "1b", 0.5, 0.5, 0], ["Ni", "2g", 0, 0.5, 0.6381], ["Pt", "1c", 0.5, 0.5, 0.5], ["Ge", "1d", 0, 0, 0.5], ["Ge", "2g", 0, 0.5, 0.8809]], "relaxed_in": "r²SCAN", "before_relaxation": {"source": "a calculated one from the Alexandria database", "space_group": "P-4m2", "cell": {"a": 4.193, "c": 9.959}, "sites": [["La", "2g", 0, 0.5, 0.2521], ["Ni", "1a", 0, 0, 0], ["Ni", "1b", 0.5, 0.5, 0], ["Ni", "2g", 0, 0.5, 0.6409], ["Pt", "1c", 0.5, 0.5, 0.5], ["Ge", "1d", 0, 0, 0.5], ["Ge", "2g", 0, 0.5, 0.8806]]}}, "notes_on_the_results": {"notes": ["No lower state came from starting with parallel or opposed spins. The first, coarse run had moments, which died in the relaxation."]}, "run_times": {"relaxation_and_ground_state": ["The learned potential PET-OMat, first guess at the structure, which DFT may not use (10 atoms): 12 s on 4 vCPUs (AMD EPYC).", "r²SCAN single point, 12 runs: from 14 s (10 atoms, 196 k-points, light settings) to 60 s (20 atoms, 98 k-points, spin-polarised, light settings) on 4 vCPUs (AMD EPYC), summing to 5.4 min.", "r²SCAN single point (20 atoms, 128 k-points, spin-polarised, light settings): 39 s on 16 vCPUs (AMD EPYC).", "r²SCAN relaxation, 2 runs (10 atoms, 256 k-points, spin-polarised, 5 steps): 23 to 24 s each on 16 vCPUs (AMD EPYC).", "r²SCAN single point with band energies (10 atoms, 256 k-points, bands at 144 k-points): 18 s on 16 vCPUs (AMD EPYC).", "r²SCAN single point with density of states (10 atoms, 147 k-points, 1,176-point k-mesh for the density of states): 28 s on 4 vCPUs (AMD EPYC).", "r²SCAN+SOC single point with density of states (10 atoms, 147 k-points, 1,176-point k-mesh for the density of states): 35 s on 16 vCPUs (AMD EPYC).", "Together these used 61 vCPU-minutes."]}}